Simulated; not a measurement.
{"title": "A matched pair for the selective deposition of Ru: Ru(EtCp)(dmpd), with Hacac as the inhibitor, on Ru(0001) and on SiO₂", "precursor": "Ru(EtCp)(dmpd) [(2,4-dimethylpentadienyl)(ethylcyclopentadienyl)ruthenium]", "inhibitor": "Hacac [acetylacetone (enol)]", "co-reactant": "H₂ [hydrogen]", "series": ["Selective deposition: each precursor, after Hacac [acetylacetone (enol)], on two surfaces. The first is bare Ru(0001), and the second is amorphous SiO₂ with 4.1 OH per nm²", "Selective deposition: Ru(EtCp)(dmpd) [(2,4-dimethylpentadienyl)(ethylcyclopentadienyl)ruthenium], after each inhibitor, on two surfaces. The first is bare Ru(0001), and the second is amorphous SiO₂ with 4.1 OH per nm²"], "method": "Plane-wave PAW DFT, on periodic slabs. Learned potentials quenched any glass and proposed the poses and paths, and r²SCAN+rVV10 refined the lowest, so it gives the structures, bond lengths and charges. The other functionals' energies are single points on those structures, with hybrids only where the slab has a gap. A lower pose or path may exist, and only a few sorts of first reaction were searched. On a layer those were up to three sorts at what is left of the surface, and one attack on the inhibitor.", "known_errors": "Such calculations failed our test of whether they predict a measured selectivity. A kinetic rule, which we fixed beforehand, turned their energies into a call of growth on one surface, on the other, or with no selectivity. It was right for 22 of 50 published cases (44%), where always saying “no selectivity” is right for 25. Of the 25 selective cases it got 6 and had 3 backwards, and it called 9 of the other 25 selective. Where all the functionals agreed it was right for 19 of 38. On 24 further cases it got 11, as does that same guess. This tests the slabs, the energies and that rule together, and says nothing of any one energy's accuracy. The simpler comparisons of rates that are given here weren't tested themselves, and neither they nor the methods' agreement should be read as a forecast of whether or where a film grows. Each surface is one small, ideal patch, which is taken to stay as it is. A rate is that of the most reactive site that was found, however scarce, so a face with few such sites can seem as reactive as one with many. Steps, grain boundaries, dirt, later reactions, the precursor's decomposition in the gas and the growth of nuclei are left out, so a ratio of first steps' rates isn't a film's selectivity. This method's transition states missed our check against measurements: r²SCAN+rVV10 put 18 of 19, mostly of small molecules on silicon and metals, lower against the gas than experiments do, and was off by 0.38 eV on average (76% of their mean size, or 3.7 decades in a rate at 250 °C), and rev-vdW-DF2 by 0.30 eV (59%). A second check judged r²SCAN+rVV10's mean errors by pass marks that we fixed beforehand. Its measurements are mostly of small molecules, and its desorptions mostly of weakly bound ones, near 200 K. The 55 free-energy barriers to desorption from metals were 22% off, mostly too high, which passes, but is no better than guessing one value for all (rev-vdW-DF2 was 30% off, mostly too low, and misses). Without Au and Ag r²SCAN+rVV10's error is 32%, which would miss. The 31 on bare oxides and graphite were 18% off, which passes (rev-vdW-DF2 was 29% off, and misses). The 20 prefactors of desorption were 1.5 decades off, mostly too high, which only just passes, but is no better than guessing one value for all. The 16 free-energy barriers to a first reaction on metals were 26% off, mostly too low, which misses (rev-vdW-DF2 was 26% off, mostly too low, and misses). The 14 free-energy barriers to a layer's decomposition on metals were 51% off, mostly too high, which misses, and is no better than guessing one value for all (rev-vdW-DF2 was 50% off, and misses). The worst was four times too high, in a perfect layer that left its fragments no free site, and 3 more layers gave no value. The 10 chances that a precursor reacts at a collision were 4.2 decades off, too high in 8, which misses, and is no better than guessing one value for all (rev-vdW-DF2 was 4.0 decades off, too high in 8, and misses). About half of those references are our estimates from the dose that saturates a face, whereas the calculation is for its best site. The 12 chances that H₂ or CH₄ reacts at a collision with a metal were 1.6 decades off, too high in 12, which passes (rev-vdW-DF2 was 1.0 decades off, too high in 10, and passes). The 43 full layers' densities were 27% off, which misses. On metals the outcome was right for 42 of 43 molecules that react on heating, and 18 of 27 that leave whole, which misses. Another 5 of its slowest cases hadn't ended. No rate was checked for a precursor of Mo, Ru or Hf, on a native oxide, or for any precursor on a layer. The SiO₂ slab isn't in its lowest form. The values here count from the slab as it was prepared, unless they say otherwise.", "definitions": "Energies are electronic ones, in eV, with no zero-point term. A binding energy, a top and a reaction energy count from the surface and the molecule apart, and are negative where they lie lower. A reaction's top is its highest saddle, or what stands in for one, and its products may lie higher still. Its barrier is that top above the whole molecule's bound state, as it's given. No barrier was searched between that state and the gas or a path's start, so the desorption barrier is taken as the binding's size. A reaction's values are those of the site where its path was followed, and its product may lie lower at another. A table of the fastest reaction's rates takes each method's own fastest at each temperature. But on a layer each reaction's way in from the gas was followed too, and gives the top where it's the harder step. A layer's loss counts from the intact layer, with any co-reactant apart. It's that of one of the better-held molecules, so a weaker one may go sooner, and the last ones later. A method that has no value for it is given r²SCAN+rVV10's in the fates. Those and the uptakes are a freshly dosed layer's, before any co-reactant. A star marks what is bound to the surface, and ·H a molecule or ligand that has taken up a hydrogen.", "rates": {"about": "Rates are by transition-state theory, from each named method's energies on r²SCAN+rVV10's structures, with a value for each temperature. The spread is the range of the methods' logarithms. rev-vdW-DF2 and optB88-vdW are close kin, so their agreement shows little. Gases are ideal, with their translation, rigid rotation, symmetry number and spin. Calculated vibrations are r²SCAN+rVV10's harmonic ones, of the whole molecule and of the surface's light atoms that it engages. A small imaginary one counts as real, and any under 50 cm⁻¹ is raised to that. Estimated vibrations come from a rule of ours, which turns a gas's rigid motions into soft vibrations and is fitted to calculated ones, so their prefactors are only typical ones. On 919 calculated states, most of them outside that fit, it misses the free energy's thermal part by 12% on average (about 13-fold in a rate at 280 °C), and by far more with bulky ligands, so it's shifted to match a like calculated state where there is one. For a bulky precursor that is bonded or reacting on an insulator's layer, that shift instead comes from fits of ours to how tightly its structure is held, made on about 4,000 calculated states. With each face left out in turn, they miss those states' thermal part by 5% on average (about threefold in a rate at 250 °C). They're less sure in the most crowded states, and at a top that is no saddle. On a conductor's layer the same fits are used, and are less sure, since they were made on insulators. They're corrected there by half of their mean miss on the clean face, for that precursor or else for others. Every site is taken to cover 0.2 nm², to match the calculated one, to ignore its neighbours and to trap each molecule that strikes it while it's empty. Desorption follows from that by detailed balance. “At once” marks a constant over kT/h, about 10¹³ s⁻¹, where this theory fails and no spread is given. A reaction's rate is how fast an unreacted site is converted for good, if that were its only reaction. A product can fall back until its by-product leaves, or until a further step uses it up, which is assumed to take a second. Only the time that a site spends unreacted is counted, so a rate can exceed that step's. A layer's group that leaves as a molecule counts as lost only once it's in the gas. An H atom that splits off an arriving molecule on a metal is assumed not to return. The rate includes the wait for a molecule, so it can't exceed the collisions, and methods that all reach that limit may still differ on the barrier. Tunnelling, other conformers and a weakly bound molecule's free gliding are left out, so the spread isn't the whole error. These are single steps on an ideal face, and not rates of growth.", "celsius": [150, 250, 350], "pressures_Pa": {"precursor": 10, "inhibitor": 100, "co-reactant": 100}}, "surfaces": {"Ru(0001)": {"is": "bare Ru(0001)", "work_function_eV": {"r²SCAN+rVV10": 5.15}}, "SiO₂": {"is": "amorphous SiO₂ with 4.1 OH per nm²", "note": "This is one patch of 1.5 nm² of one glass, whose sites differ from each other and from other patches'. It has strained small rings, and hollows about 5 Å deep.", "slab's_band_edges_from_the_vacuum_eV": {"r²SCAN+rVV10": {"highest_filled": -8.15, "lowest_empty": -1.93}, "HSE06-D3(BJ)": {"highest_filled": -9.09, "lowest_empty": -1.75}}}}, "precursor_on_the_clean_surfaces": {"Ru(0001)": {"cell": "1.01 nm², 64 atoms before the gas, 3×3 k-points and 510 eV", "doubts": ["Some of these results are doubtful; see the notes after them."], "whole_molecule": {"shortest_distances_Å": {"its Ru to the face's Ru": 2.6, "its C to the face's Ru": 2.1}, "its_most_stretched_bond": "Ru–C, by 100%", "bader_charge_of_the_bound_molecule_e": -0.73, "binding_energy_eV": {"r²SCAN+rVV10": -3.23, "rev-vdW-DF2": -2.71, "optB88-vdW": -2.52, "spread": "0.71 eV (22%)"}, "vibrations": "calculated", "desorption": {"log10_prefactor_per_second_at_250_C": 19.5, "log10_rate_constant_per_second": {"r²SCAN+rVV10": [-21.1, -13.4, -8.1], "rev-vdW-DF2": [-14.9, -8.3, -3.9], "optB88-vdW": [-12.7, -6.5, -2.3], "spread": [8.4, 6.9, 5.8]}}}, "fastest_reaction_by_r²SCAN+rVV10_at_250_C": {"equation": "Ru(EtCp)(dmpd) → C₁₄H₁₉Ru* + H*, by C–H scission", "doubts": ["Its top is the highest structure on the lowest way through all that DFT's search calculated, and may be no true saddle.", "Some of these results are doubtful; see the notes after them."], "sort": "scission of one of its C–H bonds", "lengths_at_its_top_Å": {"C–H, parting": 1.54}, "bader_charge_of_the_gas's_atoms_at_its_end_e": -1.09, "barrier_eV": {"r²SCAN+rVV10": 0.22, "rev-vdW-DF2": 0.22, "optB88-vdW": 0.28, "spread": "0.06 eV (27%)"}, "top_eV": {"r²SCAN+rVV10": -3.01, "rev-vdW-DF2": -2.49, "optB88-vdW": -2.24, "spread": "0.77 eV (26%)"}, "reaction_energy_eV": {"r²SCAN+rVV10": -3.53, "rev-vdW-DF2": -2.98, "optB88-vdW": -2.74, "spread": "0.79 eV (22%)"}, "vibrations": "calculated", "log10_prefactor_per_second_at_250_C": 13.0, "notes_on_the_results": {"doubts": ["An approximate top stands in for its transition state, so its rate is rough."]}}, "log10_rate_of_the_fastest_reaction_per_site_per_second": {"r²SCAN+rVV10": [4.2, 4.1, 4.1], "rev-vdW-DF2": [4.2, 4.1, 4.1], "optB88-vdW": [4.2, 4.1, 4.1], "spread": [0.0, 0.0, 0.0]}, "notes_on_the_results": {"doubts": ["The bound molecule comes within 2.5 Å of its periodic image, so its energy includes that contact.", "The bound molecule has a bond far longer than in the gas (Ru–C, by 100%), so it's only loosely called whole. Its binding, and the barriers that count from it, are those of a molecule that has already opened or partly come apart."]}}}, "inhibitor_on_the_clean_surfaces": {"Ru(0001)": {"cell": "1.01 nm², 64 atoms before the gas, 3×3 k-points and 540 eV", "whole_molecule": {"shortest_distances_Å": {"its C to the face's Ru": 2.18, "its O to the face's Ru": 2.11, "its H to the face's Ru": 1.83}, "its_most_stretched_bond": "C–H, by 9%", "bader_charge_of_the_bound_molecule_e": -0.6, "binding_energy_eV": {"r²SCAN+rVV10": -2.17, "rev-vdW-DF2": -1.67, "optB88-vdW": -1.52, "spread": "0.65 eV (30%)"}, "vibrations": "calculated", "desorption": {"log10_prefactor_per_second_at_250_C": 20.0, "log10_rate_constant_per_second": {"r²SCAN+rVV10": [-6.1, -1.1, 2.3], "rev-vdW-DF2": [-0.2, 3.7, 6.3], "optB88-vdW": [1.5, 5.1, 7.5], "spread": [7.6, 6.2, 5.2]}}}, "fastest_reaction_by_r²SCAN+rVV10_at_250_C": {"equation": "Hacac → C₅H₇O₂* + H*, by C–H scission", "doubts": ["Some of these results are doubtful; see the notes after them."], "sort": "scission of one of its C–H bonds", "lengths_at_its_top_Å": {"C–H, parting": 1.39}, "bader_charge_of_the_gas's_atoms_at_its_end_e": -1.01, "barrier_eV": {"r²SCAN+rVV10": 0.03, "rev-vdW-DF2": 0.03, "optB88-vdW": 0.06, "spread": "0.03 eV"}, "vibrations": "calculated", "notes_on_the_results": {"doubts": ["Its reaction energy is that of a lower form of the product, to which no way was calculated."]}}, "log10_rate_of_the_fastest_reaction_per_site_per_second": {"r²SCAN+rVV10": [5.4, 5.4, 5.3], "rev-vdW-DF2": [5.4, 5.4, 5.3], "optB88-vdW": [5.4, 5.4, 5.3], "spread": [0.0, 0.0, 0.0]}, "other_reactions": [{"equation": "Hacac → acac* + H*, by O–H scission", "doubts": ["Some of these results are doubtful; see the notes after them."], "notes_on_the_results": {"doubts": ["Its reaction energy is that of a lower form of the product, to which no way was calculated."]}}]}, "SiO₂": {"whole_molecule": {"shortest_distances_Å": {"its O to the face's H": 1.67}, "bader_charge_of_the_bound_molecule_e": 0.05, "binding_energy_eV": {"r²SCAN+rVV10": -1.15, "rev-vdW-DF2": -1.07, "optB88-vdW": -1.32, "HSE06-D3(BJ)": -1.18, "ωB97M-V": -1.15, "spread": "0.25 eV (22%)"}, "vibrations": "calculated", "desorption": {"log10_prefactor_per_second_at_250_C": 18.1, "log10_rate_constant_per_second": {"r²SCAN+rVV10": [5.5, 7.9, 9.5], "rev-vdW-DF2": [6.5, 8.7, 10.2], "optB88-vdW": [3.5, 6.3, 8.2], "HSE06-D3(BJ)": [5.1, 7.6, 9.3], "ωB97M-V": [5.5, 7.9, 9.6], "spread": [3.0, 2.4, 2.0]}}}, "fastest_reaction_by_r²SCAN+rVV10_at_250_C": {"equation": "OH* + Hacac → acac* + H₂O", "doubts": ["Some of these results are doubtful; see the notes after them."], "sort": "condensation of its O–H with the face's O–H group", "lengths_at_its_top_Å": {"O–H, parting": 1.37, "Si–O, parting": 1.82, "H–O, forming": 1.07, "Si–O, forming": 1.77}, "barrier_eV": {"r²SCAN+rVV10": 1.35, "rev-vdW-DF2": 1.36, "optB88-vdW": 1.5, "HSE06-D3(BJ)": 1.45, "ωB97M-V": 1.43, "spread": "0.15 eV (11%)"}, "desorption_barrier_of_the_by_product_eV": {"r²SCAN+rVV10": 0.53, "rev-vdW-DF2": 0.36, "optB88-vdW": 0.45, "HSE06-D3(BJ)": 0.33, "ωB97M-V": 0.49, "spread": "0.20 eV (38%)"}, "vibrations": "calculated", "log10_prefactor_per_second_at_250_C": 11.8, "notes_on_the_results": {"doubts": ["A stretch of its way has no located saddle, and a higher one may lie there."]}}, "log10_rate_of_the_fastest_reaction_per_site_per_second": {"r²SCAN+rVV10": [-4.3, -3.6, -3.2], "rev-vdW-DF2": [-5.4, -4.6, -4.0], "optB88-vdW": [-4.3, -3.5, -3.0], "HSE06-D3(BJ)": [-4.3, -4.2, -3.7], "ωB97M-V": [-4.2, -4.0, -3.8], "spread": [1.2, 1.1, 1.0]}, "other_reactions": [{"equation": "Hacac → acac* + H*, by O–H scission, opening one of the face's Si–O bonds", "notes_on_the_results": {"doubts": ["At 250 °C its product mostly falls back."]}}]}}, "inhibitor_layers": {"Ru(0001)": {"form": "a layer of C₅H₇O₂ from Hacac, held by C–Ru and O–Ru bonds (Hacac → C₅H₇O₂* + ½ H₂)", "molecules_in_the_cell": 4, "molecules_per_nm2": 2.5, "height_Å": 4.5, "bonds_to_the_face": {"C–Ru": {"for_each_molecule": 3.0, "mean_Å": 2.25}, "O–Ru": {"for_each_molecule": 1.8, "mean_Å": 2.17}}, "share_of_the_face_hidden_from_above": 0.89, "widest_opening_from_above_Å": 1.5, "widest_opening_with_one_missing_Å": 3.9, "energy_of_adding_the_first_eV": {"r²SCAN+rVV10": -2.35, "rev-vdW-DF2": -1.91, "optB88-vdW": -1.8, "spread": "0.55 eV (23%)"}}, "SiO₂": {"doubts": ["Some of these results are doubtful; see the notes after them."], "molecules_in_the_cell": 1, "molecules_per_nm2": 0.7, "height_Å": 4.3, "bonds_to_the_face": {"O–Si": {"for_each_molecule": 2.0, "mean_Å": 1.82}}, "hydrogen_bonds": {"the face's O–H to its O": {"for_each_molecule": 1.0, "mean_Å": 1.97}}, "share_of_the_face_hidden_from_above": 0.24, "widest_opening_from_above_Å": 8.0, "face's_protons_left_in_the_cell": {"O–H": 7}, "energy_of_adding_the_first_eV": {"r²SCAN+rVV10": -1.19, "rev-vdW-DF2": -1.0, "optB88-vdW": -1.19, "HSE06-D3(BJ)": -1.16, "ωB97M-V": -1.25, "spread": "0.25 eV (21%)"}, "notes_on_the_results": {"doubts": ["By r²SCAN+rVV10 this form wouldn't be taken up in 100 s at 100 Pa and then stay for a second, between 100 and 300 °C, so the layer may not form.", "The layer that we call full hides 24% of the face, not counting the face's own groups, and has an opening 8.0 Å wide. One more molecule can be added, and only our criterion on its energy stops the layer there."]}}}, "precursor_on_a_full_layer": {"Ru(0001)": {"cell": "1.57 nm², with 156 atoms in the slab and its layer, 2×2 k-points and a cutoff of 540 eV", "whole_molecule": {"shortest_distances_Å": {"its H to an inhibitor's O": 2.25}, "height_of_its_Ru_above_the_undisturbed_layer's_highest_heavy_atom_Å": 0.2, "bader_charge_of_the_bound_molecule_e": 0.0, "binding_energy_eV": {"r²SCAN+rVV10": -0.98, "rev-vdW-DF2": -0.86, "optB88-vdW": -1.17, "spread": "0.31 eV (32%)"}, "vibrations": "estimated", "desorption": {"log10_prefactor_per_second_at_250_C": 18.9, "log10_rate_constant_per_second": {"r²SCAN+rVV10": [8.5, 10.5, 11.8], "rev-vdW-DF2": [10.0, 11.7, 12.9], "optB88-vdW": [6.3, 8.7, 10.3], "spread": [3.7, 3.0, 2.6]}}}, "fastest_reaction_by_r²SCAN+rVV10_at_250_C": {"equation": "Ru(EtCp)(dmpd) → C₁₄H₁₉Ru* + H*, by C–H scission", "doubts": ["Some of these results are doubtful; see the notes after them."], "sort": "scission of one of its C–H bonds", "lengths_at_its_top_Å": {"C–H, parting": 1.66}, "barrier_eV": {"r²SCAN+rVV10": 1.73, "rev-vdW-DF2": 1.67, "optB88-vdW": 1.71, "spread": "0.06 eV (3%)"}, "top_eV": {"r²SCAN+rVV10": 0.75, "rev-vdW-DF2": 0.82, "optB88-vdW": 0.54, "spread": "0.28 eV (37%)"}, "reaction_energy_eV": {"r²SCAN+rVV10": 0.33, "rev-vdW-DF2": 0.42, "optB88-vdW": 0.1, "spread": "0.32 eV (97%)"}, "vibrations": "estimated", "log10_prefactor_per_second_at_250_C": 12.9, "notes_on_the_results": {"doubts": ["By r²SCAN+rVV10 at 250 °C its H could return within a second, so its rate holds only if that H is carried off.", "The search moved inhibitors by up to 2.0 Å across the face, and the energies include that. No barrier to those moves was calculated, so the layer may block more than this shows."]}}, "log10_rate_of_the_fastest_reaction_per_site_per_second": {"r²SCAN+rVV10": [-9.1, -7.8, -6.9], "rev-vdW-DF2": [-9.9, -8.4, -7.4], "optB88-vdW": [-6.6, -5.8, -5.2], "spread": [3.3, 2.6, 2.2]}}, "SiO₂": "It wasn't calculated, since this layer isn't shown to stay at any of these temperatures, by any of the methods."}, "precursor_on_a_layer_with_one_molecule_missing": {"Ru(0001)": {"cell": "1.57 nm², with 142 atoms in the slab and its layer, 2×2 k-points and a cutoff of 540 eV", "whole_molecule": {"shortest_distances_Å": {"its H to the face's Ru": 2.5}, "height_of_its_Ru_above_the_undisturbed_layer's_highest_heavy_atom_Å": 2.5, "bader_charge_of_the_bound_molecule_e": -0.02, "binding_energy_eV": {"r²SCAN+rVV10": -1.09, "rev-vdW-DF2": -0.88, "optB88-vdW": -1.17, "spread": "0.29 eV (27%)"}, "vibrations": "estimated", "desorption": {"log10_prefactor_per_second_at_250_C": 18.9, "log10_rate_constant_per_second": {"r²SCAN+rVV10": [7.3, 9.5, 11.0], "rev-vdW-DF2": [9.7, 11.5, 12.7], "optB88-vdW": [6.2, 8.7, 10.3], "spread": [3.5, 2.8, 2.4]}}}, "fastest_reaction_by_r²SCAN+rVV10_at_250_C": {"equation": "Ru(EtCp)(dmpd) → C₁₄H₁₉Ru* + H*, by C–H scission", "doubts": ["Some of these results are doubtful; see the notes after them."], "sort": "scission of one of its C–H bonds", "lengths_at_its_top_Å": {"C–H, parting": 1.55}, "barrier_eV": {"r²SCAN+rVV10": 0.63, "rev-vdW-DF2": 0.68, "optB88-vdW": 0.79, "spread": "0.16 eV (25%)"}, "top_eV": {"r²SCAN+rVV10": -0.46, "rev-vdW-DF2": -0.2, "optB88-vdW": -0.38, "spread": "0.26 eV (57%)"}, "reaction_energy_eV": {"r²SCAN+rVV10": -1.42, "rev-vdW-DF2": -1.06, "optB88-vdW": -1.11, "spread": "0.36 eV (25%)"}, "vibrations": "estimated", "log10_prefactor_per_second_at_250_C": 13.1, "notes_on_the_results": {"doubts": ["By r²SCAN+rVV10 at 250 °C its H could return within a second, so its rate holds only if that H is carried off."]}}, "log10_rate_of_the_fastest_reaction_per_site_per_second": {"r²SCAN+rVV10": [4.2, 3.8, 3.1], "rev-vdW-DF2": [2.5, 1.6, 1.1], "optB88-vdW": [4.1, 3.3, 2.6], "spread": [1.7, 2.2, 2.0]}, "other_reactions": [{"equation": "[C₅H₆O₂]H* + Ru(EtCp)(dmpd) → [C₅H₆O₂]Ru(EtCp)* + Hdmpd, where the inhibitor's group is in square brackets", "r²SCAN+rVV10": {"reaction_energy_with_the_by_product_in_the_gas_eV": 1.88}}]}, "SiO₂": "It wasn't calculated, since this layer isn't shown to stay at any of these temperatures, by any of the methods."}, "comparison": {"about": "These are calculated steps on ideal slabs, and no forecast of whether or where a film grows, even where the methods agree. A rule that we built on such steps called 22 of 50 published cases of selective deposition rightly (44%), where always saying “no selectivity” gets 25. What follows comes from the same states as the rates above. The precursor's uptake is how often an empty site gains it for at least a second. Where the bound molecule stays that long, every collision is assumed to count, less any that a calculated saddle before that state turns back. Otherwise it's the collisions times the chance of its likeliest reaction that leaves its central atom there. It has a range where a product can fall back or carry that atom off, or where the whole molecule, if it ignored its neighbours, would fill most sites but leaves within a second, as the further step that uses that state up takes a second or no time. Where r²SCAN+rVV10 has a by-product leave within that second, its calculated exit is the further step, and gives no range. By our own criterion the inhibitor stays where a lone molecule takes the layer's form within 100 s at 100 Pa, and then can't return to the gas within a second. A form that loses an H to a metal, or an acidic one to a bare metallic nitride's N or a metal's adsorbed O (whose hop to the metal is assumed), stays instead unless it's over 0.2 eV uphill in free energy, with that H adsorbed or gone as H₂ at 0.1 Pa, and always where we lack the H's energy. The layer is then taken to be complete, unless heat removes one of its molecules, or takes one over the top of a scission on a metal (other than a β hydrogen's), within a second, which may only thin it, and the precursor then has no rate. Nor has it where a form that wouldn't last crosses such a top, or loses one of two fragments other than H, sooner than it returns to the gas. Otherwise, where no form stays the surface is taken to be clean, though a few molecules may still break there, and where only another form does, whose layer wasn't calculated, the precursor has no rate. A layer is full by our own cut-off on what a further molecule gains, and a missing molecule's site is as it was before the inhibitor came. Further bonds, cross-links and reactions of a molecule's leftover ligands are left out, and only a few sorts of loss were searched. A form that has given off a by-product is assumed not to return, though on a hydroxylated oxide it might, by taking a neighbouring OH's proton.", "the_inhibitor's_fate": {"Ru(0001)": {"note": "These leave out its decomposition, which has no calculated rate.", "r²SCAN+rVV10": ["stays unless it decomposes", "stays unless it decomposes", "stays unless it decomposes"], "rev-vdW-DF2": ["stays unless it decomposes", "stays unless it decomposes", "stays but may not fill its layer"], "optB88-vdW": ["stays unless it decomposes", "stays unless it decomposes", "stays but may not fill its layer"]}, "SiO₂": {"r²SCAN+rVV10": ["reacts too slowly to stay", "doesn't stay", "doesn't stay"], "rev-vdW-DF2": ["reacts too slowly to stay", "doesn't stay", "doesn't stay"], "optB88-vdW": ["reacts too slowly to stay", "doesn't stay", "doesn't stay"], "HSE06-D3(BJ)": ["reacts too slowly to stay", "doesn't stay", "doesn't stay"], "ωB97M-V": ["reacts too slowly to stay", "reacts too slowly to stay", "doesn't stay"]}}, "log10_of_the_precursor's_uptake_on_Ru(0001)_over_that_on_SiO₂": {"without the inhibitor": {"r²SCAN+rVV10": ["0.0 to 7.8", 7.1, 5.8], "rev-vdW-DF2": ["0.1 to 9.6", 8.1, 6.6], "optB88-vdW": ["0.0 to 4.3", 4.3, 3.4], "spread": [5.3, 3.8, 3.2]}}, "at_250_C": {"the inhibitor": "By r²SCAN+rVV10, on Ru(0001) the inhibitor stays unless it decomposes, and on SiO₂ it doesn't stay. On Ru(0001) no rate is given for the layer's loss by heat or H₂. On SiO₂ the inhibitor would react in about 10^3.6 s, so a longer dose or a slightly lower barrier would leave some of it. The film's own surface is like Ru(0001), so in this model further doses of the inhibitor would fare on the film as they do there.", "without the inhibitor": "By r²SCAN+rVV10, on Ru(0001) the precursor binds by 3.2 eV and stays, and is assumed to be taken up at every collision, which is an upper limit, as any barrier on its way in is left out. On Ru(0001) its bound state already has a bond far longer than in the gas, and so is partly reacted. On SiO₂ the precursor is taken up by reacting (O–H* + Ru(EtCp)(dmpd) → O–Ru(EtCp)* + Hdmpd), at very roughly 10^-3 s⁻¹. On SiO₂ the top is approximate, so the rate is rough. Its calculated uptake is at least tenfold faster on Ru(0001) by all 3 methods."}}, "run_times": {"about": "Measured hours of all the calculations that this pair draws on, most of which other records share. A card is a GPU.", "programs": ["dft", "dft", "PET-MAD-S 1.6.0", "dft-python", "simple-dftd3 1.7"], "r²SCAN+rVV10": {"core_hours": 2048.26, "card_hours": 0.22}, "rev-vdW-DF2": {"core_hours": 251.17}, "optB88-vdW": {"core_hours": 309.73}, "HSE06-D3(BJ)": {"core_hours": 8.52, "card_hours": 0.15}, "ωB97M-V": {"core_hours": 1.23, "card_hours": 0.42}, "searches, and other runs": {"core_hours": 703.53, "card_hours": 0.35}}}